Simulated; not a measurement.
{"material": "A free film of polar orthorhombic (Pca2₁) ZrO2 with (010) faces, 4 layers of cations thick, at its crystal's own lattice, bare", "series": ["A free film of polar orthorhombic (Pca2₁) ZrO2 with (010) faces, at its crystal's own lattice, bare. What changes is the thickness.", "A free film of a compound in the phase polar orthorhombic (Pca2₁) with (010) faces, 4 layers of cations thick, at its crystal's own lattice, bare. What changes is the compound.", "A free film of ZrO2 with faces that come from the fluorite cube's {100}, 4 layers of cations thick, at its crystal's own lattice, bare. What changes is the phase and its face.", "A free film of polar orthorhombic (Pca2₁) ZrO2 with (010) faces, 4 layers of cations thick, bare. What changes is the strain.", "A free film of polar orthorhombic (Pca2₁) ZrO2 with (010) faces, 4 layers of cations thick, at its crystal's own lattice, with both faces ended alike. What changes is the ending."], "method": "Plane-wave PAW DFT in VASP 6.6.1, with static nuclei and a 600 eV cutoff, on a neutral periodic film of Zr8O16 with 14 Å of vacuum and a dipole correction. It was cut from the crystal's r²SCAN+rVV10 structure (indexed on a cell of 5.273, 5.062 and 5.085 Å at 90.0°, 90.0° and 90.0°), with a face of 5.085 × 5.273 Å at 90.0°. Energies are on a 2×2 k-mesh that is shifted off Γ. Levels are on a 2×2 one with Γ, which can miss a band's edge, and so are HSE06's energies, as differences from r²SCAN+rVV10's. One-shot HSE06 is HSE06's energy and levels on r²SCAN+rVV10's orbitals, without self-consistency. There is no vibrational energy, substrate or electrode. The learned potential PET-MAD, with an electrostatic term of ours, relaxed 156 arrangements of a face on 1 cut between the layers of cations, with the inside held, and then 22 whole films. It also relaxed 27 starts made from the forms that like films take at another thickness or strain, in a smaller cell or in a like compound. With steps from PET-MAD, r²SCAN+rVV10 relaxed 3 structures, and this is the lowest that keeps the phase. The others ended +0.13 and -1.06 eV from it. No larger cell was searched, and no other phase unless this film or a like one fell into it. Every atom was free, with no symmetry. The other functionals' values are single points on that structure and on its crystal's. By our own marks, a film keeps its phase if at most a twentieth of its middle layers' bonds break, as few are new, and as vectors they lie within 0.35 Å of the crystal's on average. A bond that moves by over 1.2 Å counts as broken.", "known_errors": ["r²SCAN+rVV10's bare surface energies, as means over Wulff shapes, against 17 measured on oxides, nearly all by calorimetry on powders: 28% off on average (our mark is 25%), and 7 are too large in size; the changes between them are 79% off (mark 50%), and 37 of 49 go the right way. This missed our marks. The measurements disagree too: monoclinic ZrO2 has 3.45 J/m² by its heat of solution (Radha et al., 2009), and 1.93 by that of adsorbing water (Drazin and Castro, 2015).", "r²SCAN+rVV10's shifts of the outer atoms, against 18 from diffraction on TiO2, Al2O3, MgO and ZnO: 64% off on average (our mark is 40%), and 12 are too large in size; 16 of 18 have the right sign. This missed our marks.", "The crystals' ionisation energies in HSE06, one-shot or self-consistent, against 9 from photoemission on oxides and GaN: 7% off on average (our mark is 10%), and 3 are too large in size; the changes between them are 71% off (mark 50%), and 24 of 27 go the right way. This missed our marks.", "A search with twice the effort, from another seed, found a lower form, by over 0.02 J/m², in 0 of 40 bare films that keep their phase. The largest gain was 0.00 J/m², or 0% of their mean surface energy.", "The records give the forms so found, but a film with no such start may have missed as much.", "In PBEsol, Quantum ESPRESSO's energies for each area differ from VASP's by 1.1% on average, in 82 of our bare films.", "On average over the 319 of our bare ZrO2 films that had both, one-shot HSE06 differs from self-consistent HSE06 by 0.2% in the energy for each area, +0.05 eV (+0.6%) in the ionisation energy and +0.12 eV (+2.4%) in the gap."], "doubts": ["Some of these results are doubtful; see the notes after them."], "thickness_at_the_crystal's_density_nm": 1.01, "r²SCAN+rVV10_phase": "Of the 44 bonds that its middle has as cut, it has broken 0, and it has made 0 new. As vectors they lie 0.18 Å from the crystal's. The coordination there is 6.8. So it keeps its phase. It is only metastable, as another film that was found lies 1.06 eV a cell (132 meV per cation) lower in r²SCAN+rVV10, at the same lattice. Of the 44 bonds that that one's middle has as cut, it has broken 13, and it has made 3 new. As vectors they lie 0.78 Å from the crystal's. The coordination there is 5.6. So it has left its phase, as it was cut. Of the compound's crystals that we calculated, each turned and strained to fit, the nearest to its middle is tetragonal (P4₂/nmc), with the atoms a root-mean-square 0.38 Å off, and the next is cubic P-43m (the rhombohedral R3m phase before any strain), at 0.46 Å. That is no close fit.", "energies": {"about": "The film's energy over that of its crystal, for the area of its two faces, so it's their mean.", "surface_energy_J_per_m2": {"r²SCAN+rVV10": 2.073, "r²SCAN": 1.845, "PBEsol": 1.691, "LDA": 1.91, "one-shot HSE06": 1.728, "HSE06": 1.725, "spread_as_percent_of_the_main_value": 18}, "the_compound's_usual_phase": "monoclinic (P2₁/c)", "the_film's_energy_over_that_phase's_crystal_meV_per_cation": {"r²SCAN+rVV10": 902.2, "r²SCAN": 821.7, "PBEsol": 759.7, "LDA": 839.2, "one-shot HSE06": 785.4, "HSE06": 784.4}, "its_own_crystal's_part_of_that_meV_per_cation": {"r²SCAN+rVV10": 34.8, "r²SCAN": 50.0, "PBEsol": 52.3, "LDA": 40.1, "one-shot HSE06": 62.4, "HSE06": 62.7}}, "r²SCAN+rVV10_stress": {"about": "The film's stress beyond its crystal's, as the mean of its two faces. It's positive where a face would shrink, and x is along the cell's first axis.", "surface_stress_N_per_m": {"xx": -2.37, "yy": 0.89, "xy": 0.01}}, "r²SCAN+rVV10_polarisation": {"cations'_mean_shift_against_the_anions_along_x_y_and_the_normal_A": {"in_the_crystal": [-0.289, 0.0, 0.0], "in_the_film's_middle": [-0.323, 0.0, 0.0]}, "about_that_shift": "The film's is the crystal's, plus the mean change in each middle cation's offset from the centre of the 8 anions that are its nearest in the unstrained crystal.", "that_shift_in_the_middle_along_the_crystal's_as_percent_of_it": 112}, "levels_eV": {"the_top's_vacuum_over_the_bottom's": {"r²SCAN+rVV10": 0.0, "r²SCAN": 0.0, "PBEsol": 0.0, "LDA": 0.0, "HSE06": 0.0}, "about_the_edges": "Against the vacuum beside each face. The film's own edges are its last filled and first empty levels, wherever in the film they lie. The crystal's edges are those of the bulk, placed by the mean potential at the middle layers' cations, so they leave out surface states and confinement.", "the_film's_own_edges": {"r²SCAN+rVV10": {"top": {"ionisation_energy": 7.4, "electron_affinity": 3.28}, "bottom": {"ionisation_energy": 7.39, "electron_affinity": 3.28}, "gap": 4.11}, "one-shot HSE06": {"top": {"ionisation_energy": 8.14, "electron_affinity": 2.87}, "bottom": {"ionisation_energy": 8.13, "electron_affinity": 2.87}, "gap": 5.26}, "HSE06": {"top": {"ionisation_energy": 8.11, "electron_affinity": 2.95}, "bottom": {"ionisation_energy": 8.11, "electron_affinity": 2.95}, "gap": 5.16}}, "the_crystal's_edges": {"r²SCAN+rVV10": {"top": {"ionisation_energy": 7.64, "electron_affinity": 3.25}, "bottom": {"ionisation_energy": 7.63, "electron_affinity": 3.25}, "gap": 4.38}, "one-shot HSE06": {"top": {"ionisation_energy": 8.38, "electron_affinity": 2.77}, "bottom": {"ionisation_energy": 8.38, "electron_affinity": 2.77}, "gap": 5.61}, "HSE06": {"top": {"ionisation_energy": 8.4, "electron_affinity": 2.89}, "bottom": {"ionisation_energy": 8.39, "electron_affinity": 2.89}, "gap": 5.51}}}, "r²SCAN+rVV10_structure": {"about": "Coordinations are Hoppe's effective ones, with their weighted bond lengths. An anion's charge is Bader's, with its hydrogens'. A face's anions are those down to 1.2 Å under its outer layer of cations.", "space_group_within_0.05_A": "Pca2_1", "its_cut_leaves_two_like_faces": true, "the_crystal": {"coordination": 6.8, "bond_A": 2.148, "bader_charge_e": 2.68, "anions": ["4 O on 3 cations at 2.12 Å, -1.33 e", "4 O on 4 cations at 2.19 Å, -1.35 e"]}, "layers_of_cations_from_the_top": {"coordination": [5.4, 6.8, 6.8, 5.4], "bond_A": [2.087, 2.15, 2.15, 2.088], "bader_charge_e": [2.58, 2.67, 2.67, 2.58]}, "spacings_between_them_A": [2.267, 2.72, 2.267], "their_changes_from_the_crystal's_percent": [-3.9, 0.6, -3.9], "each_face's_anions_and_any_foreign_ones_inside": {"top": ["2 O on 2 cations at 1.99 Å, -1.23 e", "2 O on 4 cations at 2.23 Å, -1.37 e"], "bottom": ["2 O on 2 cations at 1.99 Å, -1.23 e", "2 O on 4 cations at 2.23 Å, -1.37 e"]}, "cell_A": [[5.085, 0.0, 0.0], [0.0, 5.273, 0.0], [0.0, 0.0, 23.2]], "fractional_positions": {"O": "0.8929 0.6562 0.6992; 0.3928 0.8434 0.6992; 0.9762 0.2303 0.6209; 0.4762 0.2691 0.6209; 0.4883 0.7459 0.5946; 0.9883 0.7535 0.5946; 0.6106 0.1238 0.5180; 0.1106 0.3754 0.5180; 0.1106 0.8754 0.4820; 0.6106 0.6238 0.4820; 0.9882 0.2534 0.4054; 0.4882 0.2458 0.4054; 0.4761 0.7691 0.3791; 0.9761 0.7302 0.3790; 0.3925 0.3434 0.3008; 0.8926 0.1558 0.3008", "Zr": "0.2191 0.5653 0.6563; 0.7191 0.9342 0.6563; 0.2328 0.0455 0.5586; 0.7328 0.4540 0.5586; 0.7328 0.9539 0.4414; 0.2328 0.5455 0.4414; 0.7190 0.4341 0.3436; 0.2190 0.0651 0.3436"}}, "notes_on_the_results": {"doubts": ["Any faces with which it leaves its phase are passed over, so its faces needn't be those that it has at other thicknesses.", "No barrier towards the lower film was calculated, so this one may only rest on a shoulder on the way there."]}, "run_times": ["a crystal's r²SCAN+rVV10 relaxation in VASP, with steps from PET-MAD, 10 runs (12 to 24 atoms): 274 to 1,537 s each on 16 vCPUs (AMD EPYC, Intel Xeon).", "a search of the faces with the learned potential PET-MAD, 2 runs (24 atoms): 135 to 308 s each on 16 vCPUs (AMD EPYC, Intel Xeon).", "a film's r²SCAN+rVV10 relaxation in VASP, with steps from PET-MAD, 3 runs (24 atoms): 202 to 629 s each on 16 vCPUs (AMD EPYC).", "relaxations with the learned potential PET-MAD, 4 runs (24 atoms): 31 to 49 s each on 8 vCPUs (AMD EPYC, Intel Xeon).", "a film's single points in VASP, in r²SCAN+rVV10, r²SCAN, PBEsol and the LDA, with Bader's charges by critic2 (24 atoms): 244 s on 16 vCPUs (Intel Xeon).", "a film's one-shot HSE06 single point in VASP, after one in r²SCAN+rVV10 (24 atoms): 168 s on 16 vCPUs (Intel Xeon).", "a film's HSE06 single point in VASP, after one in r²SCAN+rVV10 (24 atoms): 1,469 s on 16 vCPUs (AMD EPYC).", "a crystal's single points in VASP, in r²SCAN+rVV10, r²SCAN, PBEsol and the LDA, with Bader's charges by critic2 (12 atoms): 230 s on 8 vCPUs (AMD EPYC).", "a crystal's one-shot HSE06 single point in VASP, after one in r²SCAN+rVV10, 3 runs (12 atoms): 86 to 197 s each on 8 vCPUs (AMD EPYC).", "a crystal's HSE06 single point in VASP, after one in r²SCAN+rVV10 (12 atoms): 710 s on 16 vCPUs (Intel Xeon).", "a crystal's single points in VASP, in r²SCAN+rVV10, r²SCAN, PBEsol and the LDA, with Bader's charges by critic2, 2 runs (12 atoms): 179 to 240 s each on 16 vCPUs (AMD EPYC).", "a crystal's HSE06 single point in VASP, after one in r²SCAN+rVV10, 2 runs (12 atoms): 1,148 to 1,197 s each on 32 vCPUs (AMD EPYC).", "a crystal's r²SCAN+rVV10 relaxation in VASP, with steps from PET-MAD, 2 runs (12 atoms): 330 to 446 s each on 8 vCPUs (Intel Xeon)."]}